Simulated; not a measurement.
{"material": "In(101) on SiC(11−20) (4H structure)", "family": "metal films on covalent crystals", "design": {"metal": "In(101)", "substrate": "4H-SiC(11-20)"}, "interface": "In(101) on SiC(11−20) (4H structure)", "metal_structure": "body-centred tetragonal", "model": "A clean film on a clean face, at 0 K. It is strained to a common cell with at least six of its atoms to a layer, and never to a smaller one or a multiple of that, even where the two lattices match, so it usually meets the face at many different sites. The work of adhesion is the work to part them, or twice the metal's surface energy if that is less. The contact angle follows from it by the Young–Dupré equation.", "method": "r²SCAN+rVV10 with PAW at 450 eV, in the DFT code. The learned potential PET-MAD searched for the face's reconstruction and the film's placing, and DFT relaxed the lowest that it found, with the ceramic's lower half held and the film's outer layers rigid. There is no dipole correction. Each material's crystal and surface energy, and an insulator's band edges, were calculated once beforehand, and aren't among this design's timed runs.", "check_against_measurements": {"summary": "This method failed its check. The work of adhesion was compared with published wetting, mostly read at second hand. Nearly all is of liquid drops, whose works were divided by 0.78, the median ratio of the liquids' measured tensions to the calculated surface energies. On 27 pairs, changes were 0.65 J/m² off, where 0.45 was allowed and predicting none gives 0.61, and the values were 0.7 J/m² too high on average, perhaps because the measured faces were oxidised. Changes of metal on one crystal were 0.44 off, against 0.70, and changes of crystal 0.92, against 0.36. The angle was not scored, and the height and the barrier are unchecked. Only six of the listed crystals were compared, and no film of Sb, Bi or a compound.", "properties": {}}, "known_limit": "The work to part is the strained film's, while the metal's surface energy is the unstrained one. The contact angle, the cap on the work of adhesion and any interface energy therefore mix the two, and may be biased where the strain changes the film's area by over 5%, as it does in this cell. The size of that bias wasn't calculated.", "caution": "Some of these results are doubtful; see the notes after them.", "work_of_adhesion_J_per_m2": 1.03, "work_to_part_J_per_m2": 1.67, "work_to_part_before_sides_relax_J_per_m2": 2.66, "work_to_part_by_PET_MAD_J_per_m2": 1.38, "contact_angle_degrees": 0, "metal_surface_energy_J_per_m2": 0.52, "ceramic_surface_energy_mean_of_both_faces_J_per_m2": 3.26, "first_layer_above_highest_ceramic_atom_angstrom": 2.36, "first_layer_to_nearest_ceramic_atom": {"In–Si": {"least_angstrom": 2.83, "mean_angstrom": 3.16}, "In–C": {"least_angstrom": 2.27, "mean_angstrom": 2.77}}, "in_the_top_angstrom_of_a_cell_of_the_bare_face": "4 C and 4 Si", "area_angstrom2": 53.6, "film_principal_strains": [0.0075, -0.0663], "angle_as_laid_between_film_shortest_in_plane_bond_and_face_shortest_repeat_degrees": 32.2, "k_mesh": [5, 3, 1], "electron_barrier_with_HSE06_edges_eV": 1.56, "ceramic_HSE06_gap_on_its_mesh_eV": 3.14, "barrier_range_over_the_middle_atoms_eV": 0.18, "barrier_definition": "The bulk's HSE06 conduction edge, lined up on the electrostatic potential at the slab's middle atoms, less the slab's r²SCAN+rVV10 Fermi level. The range is the span of those atoms' line-ups. That span is between single sites of a thin, relaxed slab, and isn't the mean's error. In 173 test designs the innermost atoms alone moved the mean by at most about 0.25 eV.", "bulk_HSE06_and_r2SCAN_edges_seconds_on_16_CPUs": 20, "crystals": ["SiC is indexed in P63mc, with a = 3.075 Å, c = 10.067 Å, as DFT relaxed it. It started from the Materials Project's entry mp-11714, which PET-MAD relaxed first."], "structure_relaxed_by_PET_MAD": {"cell_angstrom": [[5.326, 0.0, 0.0], [0.0, 10.067, 0.0], [0.0, 0.0, 30.0]], "elements": ["Si", "Si", "Si", "Si", "C", "C", "C", "C", "Si", "Si", "Si", "Si", "C", "C", "C", "C", "Si", "Si", "Si", "Si", "C", "C", "C", "C", "Si", "Si", "Si", "C", "C", "C", "Si", "C", "Si", "Si", "Si", "Si", "C", "C", "C", "C", "Si", "Si", "C", "C", "Si", "Si", "C", "C", "In", "In", "In", "In", "In", "In", "In", "In", "In", "In", "In", "In", "In", "In", "In", "In", "In", "In", "In", "In", "In", "In", "In", "In"], "positions_angstrom": [[2.496, 9.962, 5.727], [2.832, 4.929, 5.728], [4.251, 7.463, 5.771], [1.077, 2.43, 5.772], [2.67, 8.221, 5.5], [2.658, 3.188, 5.5], [4.407, 5.729, 5.589], [0.92, 0.696, 5.589], [5.321, 0.018, 7.027], [0.006, 5.052, 7.027], [1.783, 7.565, 6.996], [3.544, 2.532, 6.996], [0.022, 8.208, 7.049], [5.305, 3.175, 7.049], [1.762, 5.681, 7.034], [3.565, 0.648, 7.034], [2.663, -0.0, 8.603], [2.663, 5.033, 8.603], [4.438, 7.549, 8.603], [0.888, 2.516, 8.603], [2.663, 8.18, 8.603], [2.663, 3.146, 8.603], [4.438, 5.656, 8.603], [0.888, 0.623, 8.603], [0.005, -0.002, 10.14], [-0.004, 5.033, 10.144], [1.771, 7.547, 10.134], [-0.002, 8.178, 10.144], [-0.001, 3.146, 10.14], [1.77, 5.658, 10.132], [3.552, 2.517, 10.137], [3.558, 0.626, 10.127], [2.684, 0.007, 11.678], [2.648, 5.041, 11.687], [4.438, 7.544, 11.698], [0.883, 2.513, 11.692], [2.672, 8.187, 11.683], [2.648, 3.154, 11.679], [4.424, 5.656, 11.691], [0.908, 0.621, 11.684], [5.315, 10.032, 13.191], [0.014, 5.005, 13.211], [-0.009, 8.179, 13.218], [5.316, 3.152, 13.198], [1.719, 7.535, 13.158], [3.583, 2.505, 13.178], [1.743, 5.686, 13.196], [3.601, 0.652, 13.17], [6.074, 2.134, 15.101], [8.156, 4.582, 14.941], [6.189, 4.005, 17.424], [7.328, 7.246, 16.488], [4.679, 7.048, 15.164], [7.812, -0.29, 14.929], [9.353, 0.995, 17.067], [8.025, 2.376, 19.244], [8.915, 5.167, 18.682], [6.079, 6.784, 19.215], [8.777, 8.524, 19.005], [6.103, 0.049, 19.008], [9.176, 0.34, 21.801], [6.513, 2.018, 21.801], [9.176, 3.696, 21.801], [6.513, 5.373, 21.801], [9.176, 7.051, 21.801], [6.513, 8.729, 21.801], [4.651, 2.181, 24.5], [7.314, 3.858, 24.5], [4.651, 5.536, 24.5], [7.314, 7.214, 24.5], [4.651, 8.892, 24.5], [7.314, 0.503, 24.5]]}, "structure_relaxed_by_DFT": {"cell_angstrom": [[5.326, 0.0, 0.0], [0.0, 10.067, 0.0], [0.0, 0.0, 30.0]], "elements": ["Si", "Si", "Si", "Si", "C", "C", "C", "C", "Si", "Si", "Si", "Si", "C", "C", "C", "C", "Si", "Si", "Si", "Si", "C", "C", "C", "C", "Si", "Si", "Si", "C", "C", "C", "Si", "C", "Si", "Si", "Si", "Si", "C", "C", "C", "C", "Si", "Si", "C", "C", "Si", "Si", "C", "C", "In", "In", "In", "In", "In", "In", "In", "In", "In", "In", "In", "In", "In", "In", "In", "In", "In", "In", "In", "In", "In", "In", "In", "In"], "positions_angstrom": [[2.496, 9.962, 5.727], [2.832, 4.929, 5.728], [4.251, 7.463, 5.771], [1.077, 2.43, 5.772], [2.67, 8.221, 5.5], [2.658, 3.188, 5.5], [4.407, 5.729, 5.589], [0.92, 0.696, 5.589], [5.321, 0.018, 7.027], [0.006, 5.052, 7.027], [1.783, 7.565, 6.996], [3.544, 2.532, 6.996], [0.022, 8.208, 7.049], [5.305, 3.175, 7.049], [1.762, 5.681, 7.034], [3.565, 0.648, 7.034], [2.663, -0.0, 8.603], [2.663, 5.033, 8.603], [4.438, 7.549, 8.603], [0.888, 2.516, 8.603], [2.663, 8.18, 8.603], [2.663, 3.146, 8.603], [4.438, 5.656, 8.603], [0.888, 0.623, 8.603], [0.009, -0.001, 10.14], [-0.006, 5.034, 10.143], [1.772, 7.552, 10.132], [0.0, 8.18, 10.142], [-0.002, 3.147, 10.137], [1.768, 5.663, 10.128], [3.552, 2.522, 10.133], [3.562, 0.631, 10.121], [2.685, 0.01, 11.667], [2.652, 5.044, 11.681], [4.431, 7.538, 11.694], [0.891, 2.512, 11.685], [2.674, 8.192, 11.67], [2.651, 3.158, 11.671], [4.426, 5.653, 11.686], [0.911, 0.62, 11.68], [5.312, 10.024, 13.192], [0.018, 5.009, 13.219], [-0.016, 8.167, 13.219], [5.33, 3.149, 13.199], [1.73, 7.544, 13.158], [3.586, 2.513, 13.172], [1.759, 5.691, 13.193], [3.595, 0.657, 13.164], [6.035, 2.134, 15.097], [8.143, 4.584, 14.94], [6.18, 4.058, 17.377], [7.381, 7.196, 16.482], [4.725, 7.016, 15.162], [7.772, -0.316, 14.872], [9.305, 0.998, 16.932], [7.999, 2.263, 19.137], [8.87, 5.072, 18.774], [5.921, 6.86, 19.133], [8.573, 8.576, 18.937], [5.835, 0.171, 19.057], [9.192, 0.341, 21.668], [6.529, 2.018, 21.668], [9.192, 3.696, 21.668], [6.529, 5.374, 21.668], [9.192, 7.052, 21.668], [6.529, 8.729, 21.668], [4.667, 2.181, 24.367], [7.33, 3.859, 24.367], [4.667, 5.537, 24.367], [7.33, 7.215, 24.367], [4.667, 8.892, 24.367], [7.33, 0.504, 24.367]]}, "work_of_adhesion_is_capped": "The calculated work to part is larger than the metal's own work of cohesion, so the work of adhesion is the latter. The work to part is the interface's, and a margin of under about 0.1 J/m² doesn't settle which would break first.", "notes_on_the_results": {"warnings": ["The first layer's atoms have moved sideways against one another by 1.0 Å in rms, so that layer has turned or rearranged under the rest of the film, and the results are for that structure. In PET-MAD this placing takes 1.38 J/m² to part, against a median of 1.34 for all 16.", "Relaxed from where they part, the two sides would give 1.84 J/m². The work to part is less, since a side lies lower when it's relaxed as it was first made.", "In every placing that PET-MAD tried, some atom left its layer, so this interface is not abrupt."]}, "run_times": ["search of a film's placings with PET-MAD (72 atoms): 103 s on 16 vCPUs (AMD EPYC).", "r²SCAN+rVV10 relaxation of a slab, 5 runs (24 to 72 atoms): 25 to 235 s each on 16 vCPUs (AMD EPYC, Intel Xeon).", "r²SCAN+rVV10 levels of a slab (72 atoms): 28 s on 16 vCPUs (AMD EPYC)."]}